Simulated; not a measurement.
{"material": "amorphous Al₅₀Hf₃₃Y₁₇ oxide", "nominal_atomic_percent": {"Al": 18.76, "Hf": 12.38, "O": 62.48, "Y": 6.38}, "how_its_cells_were_made": "The learned potential PET-MAD-S 1.6 cooled 6 melts of about 97 atoms (starting temperature 4000 to 4300 K) at 87 to 94 K/ps, with its pressure corrected to DFT's, to 45% of their starting temperature, and then to 300 K in a few ps. VASP, in r²SCAN+rVV10 without spin, then relaxed each glass's atoms and volume at 0 K. Springs kept the hot anions from pairing. So fast a quench leaves more disorder than a real glass has, and the composition may really crystallise or unmix.", "cell": "Number 5 of 6. One cell's values scatter about the glass's.", "atoms_in_the_cell": {"Al": 18, "Hf": 12, "O": 60, "Y": 6}, "structure": {"method": "A learned potential's quench, last relaxed in r²SCAN+rVV10 by our DFT code.", "cubic_cell_side_angstrom": 10.506, "positions_angstrom": {"Al": [[1.09, 2.2, 3.77], [1.68, 2.33, 6.69], [8.85, 1.69, 10.11], [2.68, 1.53, 9.4], [5.75, 0.89, 8.93], [3.04, 6.86, 6.26], [1.96, 8.97, 0.02], [9.66, 10.1, 1.33], [4.72, 2.72, 7.32], [0.88, 7.39, 8.75], [0.26, 3.43, 8.96], [5.23, 8.48, 7.36], [0.1, 0.14, 8.48], [7.91, 7.41, 0.3], [9.53, 4.56, 1.31], [9.48, 6.74, 4.36], [9.03, 5.53, 9.4], [0.85, 8.94, 3.17]], "Hf": [[5.5, 5.66, 8.56], [10.36, 5.54, 6.85], [8.19, 8.31, 7.49], [3.56, 0.12, 1.97], [7.05, 8.45, 2.98], [1.49, 5.44, 3.42], [6.43, 1.38, 1.57], [9.72, 0.0, 5.08], [8.2, 3.1, 3.89], [5.38, 8.76, 10.28], [6.45, 0.42, 5.26], [3.85, 7.53, 2.9]], "O": [[4.55, 0.55, 4.73], [8.16, 4.39, 2.37], [5.92, 3.97, 7.51], [10.0, 2.58, 3.37], [10.44, 5.27, 4.83], [6.64, 9.4, 6.57], [7.81, 4.22, 5.43], [9.18, 6.16, 0.58], [10.12, 10.3, 3.1], [0.71, 4.71, 1.72], [9.59, 7.14, 8.54], [9.5, 9.92, 7.16], [7.9, 9.68, 4.34], [4.41, 1.89, 1.97], [8.44, 8.73, 1.46], [4.69, 7.51, 8.88], [5.05, 9.85, 8.5], [0.43, 5.24, 9.17], [3.09, 5.89, 2.08], [6.59, 1.87, 3.61], [2.79, 6.65, 4.51], [0.27, 7.25, 3.28], [3.37, 2.58, 6.24], [0.78, 9.22, 5.04], [6.27, 7.34, 1.2], [4.29, 5.76, 6.74], [5.4, 4.51, 3.56], [9.86, 1.95, 8.42], [1.76, 0.99, 7.91], [9.43, 3.47, 10.38], [3.75, 8.49, 6.38], [1.93, 7.2, 10.13], [8.88, 4.63, 7.88], [9.19, 7.18, 6.05], [0.82, 3.74, 7.15], [4.5, 5.02, 10.16], [1.5, 6.75, 7.16], [1.8, 3.0, 9.76], [5.55, 9.81, 2.49], [5.46, 7.51, 3.98], [6.54, 7.04, 7.16], [2.11, 3.63, 3.99], [7.22, 5.82, 9.7], [2.72, 9.11, 3.35], [7.39, 8.5, 9.45], [3.67, 8.63, 0.98], [4.3, 1.99, 8.87], [0.83, 9.18, 1.36], [5.95, 1.5, 6.92], [1.08, 9.15, 8.9], [9.94, 0.23, 10.15], [5.56, 0.26, 0.14], [8.34, 1.52, 5.51], [7.39, 1.5, 9.11], [2.3, 1.09, 3.23], [7.87, 6.78, 3.75], [2.65, 0.25, 0.1], [6.51, 3.04, 0.68], [8.41, 1.05, 1.3], [0.87, 1.41, 5.41]], "Y": [[2.31, 5.13, 0.1], [4.18, 2.73, 3.96], [6.02, 4.91, 1.4], [7.91, 2.76, 7.31], [6.22, 5.75, 5.22], [2.69, 10.18, 5.45]]}}, "density": {"method": "The volume that VASP's r²SCAN+rVV10 gave after the learned potential's quench.", "known_error": "It was 4% from the measured density (root mean square) in 45 oxide glasses and dense films.", "g_per_cm3": 5.9}, "thermal_conductivity": {"method": "Calculated by the harmonic theory of Allen and Feldman, in r²SCAN+rVV10 without spin, by our plane-wave PAW DFT code. That relaxed the cell's atoms again at its volume, to 0.003 eV/Å, and found its force constants by perturbation theory, at 500 eV and Γ. They were interpolated to 4×4×4 wavevectors, with the long-ranged forces of the Born charges. A mode's diffusivity sums its couplings to the others by the heat flux, and we gave that sum's delta function a Gaussian's standard deviation of 1.3 meV, which is four spacings of the lower half of the modes. The modes have Bose–Einstein statistics, and the structure is frozen at every temperature. Anharmonicity, the long free paths of sound waves, any electrons' heat and a film's interfaces are left out.", "known_error": "It usually reads low, and it failed its check on films. For about 55 bulk oxide glasses at room temperature, it gave a median 0.8 of the measured value, and 0.65 to 1.1 for eight in ten. About a quarter of those were measured as diffusivities, which we multiplied by our own heat capacities. For 19 oxide and nitride films the median was 0.8 too, but that range was 0.5 to 1.6, and it predicted the changes between one laboratory's films no better than assuming none. In–Zn and In–Ga–Zn oxides read 0.45 to 0.75, and no oxide of Hf or Zr could be checked. Other temperatures are nearly unchecked, and the cold values can be much lower still, as Si₃N₄'s was at 100 K.", "at_300_k_w_per_m_k": 0.91, "along_x_y_and_z_at_300_k_w_per_m_k": [0.913, 0.94, 0.877], "by_temperature_w_per_m_k": {"100 K": 0.395, "150 K": 0.58, "200 K": 0.724, "250 K": 0.831, "300 K": 0.91, "400 K": 1.01, "500 K": 1.07, "600 K": 1.1}}, "dielectric_response": {"method": "Perturbation theory in r²SCAN+rVV10 by our DFT code, on a shifted 2×2×2 mesh, with the ions' part from the harmonic modes at Γ. One soft mode can dominate that part in a cell.", "known_error": "These weren't themselves checked against measurements. In 356 oxide cells both constants were a median 2% above those of a method in VASP, whose static constant erred by about 25% against measured oxides. That one was 1.6 to 1.8 times too high for five of nine films with much La or Zr, and only 0.4 to 0.6 of the four highest measured constants, those of Nb₂O₅, SrTa₂O₆, LaLuO₃ and a bismuth borate.", "electronic_dielectric_constant": 3.52, "static_dielectric_constant": 14.5, "mean_born_charges_e": {"Al": 2.88, "Hf": 4.67, "O": -2.18, "Y": 3.8}}, "run_times": ["r²SCAN+rVV10 relaxation, perturbation theory with a field and Allen–Feldman sums in our DFT code (96 atoms): 575 s on 16 vCPUs (AMD EPYC)."]}